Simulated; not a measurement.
{"series": "Ions by the loss of CO from W(CO)ₙ(NH3), in the gas", "what_changes": "the number of CO ligands, n", "about": "These values are gathered from the members' own records, and the series may have further members that aren't given here. A pair of members is compared in the methods that have both. The methods disagree on it if two put it in opposite orders, each by more than any stated margin, and it's otherwise too close to tell if one is within that margin. Signs are counted likewise. A percentage is null where the mean size is within the margin. Agreement between methods doesn't show that they're right.", "quantities": [{"quantity": "the threshold at 0 K of dissociative ionisation, in eV", "methods_and_checks": ["A threshold is the least energy that an electron has to bring for the parts at rest, with no barrier or resonance calculated, and a negative one means that the step gives out energy. Single points in PySCF, in a triple-zeta basis with diffuse functions (quadruple zeta for CCSD(T)), on ωB97X-D3(BJ) structures, with a shared spin–orbit shift and, unless the value is vertical, zero-point energy. A member may never have been made. Each ion has the lowest form that any start reached. Other isomers weren't searched for, and may lie lower. The check that follows covers only the members that are marked as within it. On 16 measured thresholds of dissociative ionisation (of halomethanes, three hydrides and three carbonyls), ωB97M-V is off by a mean of 0.25 eV (2.1%), which passes the limit of 3% that was set beforehand, as do its trends."], "agreement": {"margin": 0.05, "all methods": {"on_each_pair's_order": {"agree": 10, "disagree": 0}}, "PBE0-D3(BJ) against ωB97M-V": {"on_each_pair's_order": {"agree": 10, "disagree": 0}, "mean_difference": 0.454, "mean_absolute_difference_as_percent_of_the_mean_size": 5.5}, "r²SCAN-D4 against ωB97M-V": {"on_each_pair's_order": {"agree": 10, "disagree": 0}, "mean_difference": 0.622, "mean_absolute_difference_as_percent_of_the_mean_size": 7.5}, "B2GP-PLYP-D3(BJ) against ωB97M-V": {"on_each_pair's_order": {"agree": 10, "disagree": 0}, "mean_difference": 0.574, "mean_absolute_difference_as_percent_of_the_mean_size": 6.9}, "CCSD(T) against ωB97M-V": {"on_each_pair's_order": {"agree": 3, "disagree": 0}, "mean_difference": 0.183, "mean_absolute_difference_as_percent_of_the_mean_size": 3.0}}}, {"quantity": "the threshold at 0 K of dissociative attachment, with the electron on what remains, in eV"}]}